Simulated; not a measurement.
{"material": "amorphous Ge₂₄Sb₁₇Si₁₄Se₂₂.₅Te₂₂.₅", "family": "chalcogenide glasses", "design": {"Ge": 24, "As": 0, "Sb": 17, "Si": 14, "Ga": 0, "chalcogens": {"Te": 50, "Se": 50}}, "nominal_atomic_percent": {"Ge": 24, "Sb": 17, "Si": 14, "Se": 22.5, "Te": 22.5}, "method": "A learned potential (a NEP fitted to r²SCAN-D3) cooled 16 melts of about 400 atoms from 1400 K at 0.5 K/ps in LAMMPS. The melts were cooled under 0.1 GPa, which was then released. The densities and neighbours are the potential's, at 300 K, over the 16 that stayed amorphous. The mean coordination counts an atom's neighbours, which lie within 1.18 times the sum of the covalent radii. The neighbours are counted in the same way. The rest are means over small cells, which the potential quenched faster. r²SCAN-D3 in the DFT code relaxed the atoms without spin, in a cell whose volume the potential had set, and HSE06 was run on the result. A gap lies between a cell's highest filled and lowest empty levels at Γ. The gap without tail states leaves about four orbitals per hundred atoms out of each band. The formation energy is from the elements' crystals, with no correction. The quench is many orders of magnitude faster than any real melt's, and the glass has no hydrogen or pores, so a deposited film may be denser or lighter. This composition may crystallise or unmix when it is really melted. In tests r²SCAN-D3 lowered the potential's resting cells by 20 to 75 meV/atom, so the potential's structures are approximate.", "check_against_measurements": {"summary": "This method's density was compared with 44 bulk chalcogenide glasses. It was 5% low on average and 12% low at worst, and a change between any two was off by 4.4% (root mean square). Between like glasses of one series it did no better than keeping the volume of an atom constant. The error follows the composition, for a reason that is unchecked. Ge–As–Se glasses with at most 25% Ge and at least 60% Se were 6 to 10% too light and GeS₂ 12%, while selenides with 33 to 40% Ge were within 2%, glasses with Ga within about 3%, and tellurides 0 to 5% too light. The number density is the same quantity over the known mean mass, so it has the same errors. No deposited film was compared, and nor was any gap, formation energy or coordination number.", "properties": {"density": {"bar": "met", "least_change_taken_as_resolved": "13%"}, "number density": {"bar": "met", "least_change_taken_as_resolved": "13%"}}}, "density_g_per_cm3": {"mean": 4.73, "standard_error": 0.012}, "atoms_per_nm3": {"mean": 32.173, "standard_error": 0.081}, "mean_coordination": {"mean": 3.043, "standard_error": 0.006}, "formation_energy_ev_per_atom": {"mean": -0.033, "standard_error": 0.003}, "r2scan_gap_ev": {"mean": 0.639, "standard_error": 0.071}, "r2scan_gap_without_tail_states_ev": {"mean": 1.203, "standard_error": 0.027}, "hse06_gap_ev": {"mean": 0.884, "standard_error": 0.092}, "hse06_gap_without_tail_states_ev": {"mean": 1.527, "standard_error": 0.032}, "each_glass_density_g_per_cm3": [4.625, 4.781, 4.772, 4.751, 4.692, 4.759, 4.702, 4.723, 4.785, 4.747, 4.778, 4.729, 4.638, 4.76, 4.733, 4.711], "neighbours": {"Ge": {"Ge": {"number": 1.09, "distance_angstrom": 2.513}, "Sb": {"number": 0.675, "distance_angstrom": 2.736}, "Si": {"number": 0.27, "distance_angstrom": 2.421}, "Se": {"number": 0.656, "distance_angstrom": 2.485}, "Te": {"number": 1.093, "distance_angstrom": 2.719}}, "Sb": {"Ge": {"number": 0.953, "distance_angstrom": 2.736}, "Sb": {"number": 1.165, "distance_angstrom": 2.967}, "Si": {"number": 0.2, "distance_angstrom": 2.639}, "Se": {"number": 0.269, "distance_angstrom": 2.7}, "Te": {"number": 0.794, "distance_angstrom": 2.938}}, "Si": {"Ge": {"number": 0.462, "distance_angstrom": 2.421}, "Sb": {"number": 0.243, "distance_angstrom": 2.639}, "Si": {"number": 0.469, "distance_angstrom": 2.359}, "Se": {"number": 1.931, "distance_angstrom": 2.299}, "Te": {"number": 0.896, "distance_angstrom": 2.546}}, "Se": {"Ge": {"number": 0.699, "distance_angstrom": 2.485}, "Sb": {"number": 0.203, "distance_angstrom": 2.7}, "Si": {"number": 1.201, "distance_angstrom": 2.299}, "Te": {"number": 0.001, "distance_angstrom": 2.511}}, "Te": {"Ge": {"number": 1.166, "distance_angstrom": 2.719}, "Sb": {"number": 0.6, "distance_angstrom": 2.938}, "Si": {"number": 0.558, "distance_angstrom": 2.546}, "Se": {"number": 0.001, "distance_angstrom": 2.511}, "Te": {"number": 0.014, "distance_angstrom": 3.005}}}, "small_cells": {"asked": 6, "relaxed": 6, "with_hse06": 6, "whose_relaxation_ended_early": 0, "with_crystalline_order": 0}, "run_times": ["a learned potential's quench at 0.5 K/ps in LAMMPS, 4 melts to a run, 4 runs (400 atoms): 4,286 to 5,919 s each on 4 vCPUs (AMD EPYC, Intel Xeon).", "a learned potential's quench of 6 small cells in LAMMPS (80 atoms): 245 s on 4 vCPUs (AMD EPYC).", "r²SCAN-D3 relaxation, 6 runs (78 to 82 atoms): 102 to 338 s each on 16 vCPUs (AMD EPYC, Intel Xeon).", "r²SCAN-D3 single point, 6 runs (78 to 82 atoms): 9 to 19 s each on 16 vCPUs (AMD EPYC, Intel Xeon).", "HSE06 single point, 6 runs (78 to 82 atoms): 27 to 67 s each on 16 vCPUs (AMD EPYC, Intel Xeon)."]}